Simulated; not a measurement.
{"formula": "Yb2CdSb2", "space_group": "Cmc2_1", "property": "Seebeck coefficient against doping and temperature", "of": {"carriers": "holes"}, "method": {"name": "Boltzmann equation at a constant relaxation time, on r²SCAN's bands with spin–orbit coupling and without rVV10", "program": "The DFT code and BoltzTraP2 26.3.1", "known_error": "In our tests on six undoped semimetals at 300 K, it had the wrong sign in four, and missed the measured coefficients by 9 to 177 μV/K. In later tests with the DFT code on ScAs and WSi₂, whose bands overlap by over 1 eV, it had the right signs, and missed their small coefficients by up to 7 μV/K. Our only test on a doped crystal whose bands overlap by over 0.1 eV in r²SCAN was Cu₃SbSe₄, which is really a semiconductor, and there it missed measured coefficients by up to 340 μV/K. Our checks add no k-points between the lines that a note describes, so a value can occasionally be off by several times what they show, above all where many bands cross near an edge, as in a supercell."}, "notes": ["Each mass is that of one parabolic band with as many holes and the same conductivity or Seebeck coefficient. Those are of the holes alone, and count the undoped crystal's own among them.", "The values without an axis are for grains of all orientations side by side.", "While one sign of carrier conducts, the coefficient depends on how the relaxation time changes with energy, and not on its length. The second set of values has scattering in proportion to the density of states, which in doped crystals missed measurements by more, nearly always falling short, and sometimes had the wrong sign. Among undoped semimetals it had the measured sign in CoSi, NbP, NbAs, TaAs and ScAs, but on r²SCAN's bands not in Fe₂VAl.", "Doping only moves the Fermi level in the static crystal's bands, which is crude at 10²¹ per cm³. Phonon drag and polarons are left out, and whether the crystal can be so doped or so heated isn't calculated.", "The remaining notes are on the crystal's structure and ground state.", "r²SCAN binds trivalent Yb too weakly, by about 0.6 eV for each Yb atom beyond its usual error, and divalent YbCl₂ by 0.4, in our tests against measurement."], "caution": "Some of these results are doubtful; see the notes after them.", "structure": {"cell": {"a": 4.615, "b": 17.19, "c": 6.99}, "sites": [["Yb", "4a", 0, 0.019, 0], ["Yb", "4a", 0, 0.1954, 0.3054], ["Cd", "4a", 0, 0.3988, 0.179], ["Sb", "4a", 0, 0.1812, 0.8014], ["Sb", "4a", 0, 0.4313, 0.7736]], "relaxed_in": "r²SCAN+rVV10", "starting_structure": "a calculated one from the Materials Project"}, "values": {"net_doping_per_cm3": [1e+18, 1e+19, 1e+20, 1e+21], "seebeck_coefficient_microvolt_per_K": {"300 K": [-66, -66, -67, -73], "600 K": [-75, -75, -76, -85], "900 K": [-80, -80, -80, -86]}, "seebeck_coefficient_with_scattering_by_density_of_states_microvolt_per_K": {"300 K": [-101, -101, -106, -136], "600 K": [-58, -58, -61, -80], "900 K": [-27, -27, -28, -40]}, "seebeck_coefficient_by_axis_microvolt_per_K": {"a": {"300 K": [-79, -80, -82, -98], "600 K": [-67, -68, -69, -82], "900 K": [-58, -58, -59, -67]}, "b": {"300 K": [7, 7, 7, 5], "600 K": [-81, -80, -78, -62], "900 K": [-143, -143, -143, -143]}, "c": {"300 K": [-59, -59, -59, -56], "600 K": [-99, -99, -100, -105], "900 K": [-106, -106, -106, -114]}}, "conductivity_over_relaxation_time_1e18_per_ohm_m_s": {"300 K": [19, 19, 18, 14], "600 K": [37, 37, 36, 31], "900 K": [53, 53, 52, 47]}, "conductivity_over_relaxation_time_by_axis_1e18_per_ohm_m_s": {"a": {"300 K": [41, 41, 39, 28], "600 K": [80, 80, 78, 67], "900 K": [100, 100, 100, 93]}, "b": {"300 K": [7.0, 7.1, 7.1, 7.4], "600 K": [9.3, 9.3, 9.2, 8.3], "900 K": [19, 19, 19, 16]}, "c": {"300 K": [9.4, 9.4, 9.1, 7.4], "600 K": [21, 21, 21, 17], "900 K": [37, 37, 37, 32]}}, "undoped_seebeck_coefficient_microvolt_per_K": {"300 K": -65, "600 K": -75, "900 K": -80}, "undoped_seebeck_coefficient_with_scattering_by_density_of_states_microvolt_per_K": {"300 K": -101, "600 K": -58, "900 K": -27}, "undoped_seebeck_coefficient_by_axis_microvolt_per_K": {"a": {"300 K": -79, "600 K": -67, "900 K": -58}, "b": {"300 K": 7, "600 K": -81, "900 K": -143}, "c": {"300 K": -59, "600 K": -99, "900 K": -106}}, "undoped_conductivity_over_relaxation_time_1e18_per_ohm_m_s": {"300 K": 19, "600 K": 37, "900 K": 53}, "undoped_conductivity_over_relaxation_time_by_axis_1e18_per_ohm_m_s": {"a": {"300 K": 41, "600 K": 80, "900 K": 100}, "b": {"300 K": 7.0, "600 K": 9.3, "900 K": 19}, "c": {"300 K": 9.4, "600 K": 21, "900 K": 37}}, "undoped_carriers_of_each_sign_per_cm3": {"300 K": 4.7e+20, "600 K": 9.8e+20, "900 K": 1.7e+21}, "fermi_level_below_the_valence_band_top_eV": {"300 K": [0.06, 0.06, 0.07, 0.09], "600 K": [-0.02, -0.02, -0.02, 0.01], "900 K": [-0.1, -0.1, -0.1, -0.07]}, "conductivity_mass_in_electron_masses": {"300 K": [6.3, 6.4, 6.8, 11], "600 K": [37, 37, 38, 43], "900 K": [90, 90, 90, 94]}, "seebeck_mass_in_electron_masses": {"300 K": [2.7, 2.7, 2.8, 3.3], "600 K": [6.0, 6.0, 6.0, 6.2], "900 K": [8.8, 8.8, 8.8, 8.9]}, "overlap_of_these_bands_eV": 0.16}, "ground_state": {"method": "r²SCAN+rVV10", "program": "dft", "energy_above_hull_meV_per_atom": 16, "magnetic_order": "none"}, "notes_on_the_results": {"notes": ["Those differ slightly, which adds to the error of any difference between the runs, and can by itself fail a check.", "The undoped crystal's own electrons and holes change the coefficient by 10 μV/K or more up to 10²¹ per cm³ at 300 K, up to 10²¹ at 600 K and up to 10²¹ at 900 K, and the second set's often at heavier doping and lower temperature too. Those values, of which some even have their sign reversed, hang on the overlap, and on giving electrons and holes the same relaxation time. r²SCAN can close a real gap.", "The holes are so heavy that they may hop rather than move in bands, which the calculation assumes.", "The bands have an overlap of 0.16 eV, against an overlap of 0.29 eV without spin–orbit coupling. A narrow gap or an overlap can change much with the method, and these results with it. r²SCAN puts empty f bands too low and filled ones too high, so these results would be unreliable if the narrow f bands of Yb lay near a band edge, which this calculation doesn't tell.", "Within 0.3 eV of their top, the valence bands have maxima at Γ (one valley), at Γ (one valley, 0.06 eV lower), at Γ (one valley, 0.10 eV lower), at the zone-boundary point k = (0, 0, 0.5) (one valley, shared by 7 bands of one spin, 0.20 eV lower) and further off at other points. Here k is in the reciprocal axes of the conventional cell. Valleys with a barrier of under 15 meV between them count as one. Where the coupling parts the spins, a valley that is named for a point may lie beside it. Where two bands cross, the interpolation can make the crossing look like a valley.", "The holes are so heavy that their band is probably the f band of Yb, so these values are unreliable.", "The sums count the calculated bands' states within 1.2 eV of the band edges, with BoltzTraP2's limit on the Fermi function's argument (fd._FD_XMAX) set to 60. For the second set, our script finds the mean squared velocity at each energy in bins of 0.005 meV, on up to eight randomly shifted k-meshes.", "BoltzTraP2 interpolated the bands from 830 k-points that symmetry leaves distinct, and misses further points near the edges by about 1 meV. The crystal's lattice planes lie up to 8.6 Å apart, so each k-point near a band edge was put on a line of 16 across the zone, at right angles to those planes. As a check, the sums were repeated with lines of half as many, and with a Fourier series that is smoother from one line to the next, and on a coarser mesh of the interpolated bands, each time with other random shifts. That changes the given tables of Seebeck coefficients and conductivities by 1% or less, with a coefficient's size taken as at least 86 μV/K and at most 500.", "If the real crystal has a gap, even HSE06 may leave it too narrow or closed, since the structure was relaxed without one, which can move the bonds that set it.", "The undoped values hang on the overlap, and the coefficient above all on the assumption that electrons and holes have the same relaxation time.", "No doping that was calculated gives the coefficient the carriers' own sign, so they have no power factor.", "The remaining notes are on the crystal's structure and ground state.", "r²SCAN puts ytterbium's filled 4f states too high, which often closes a gap. In that functional the crystal's electrons nearly fill whole bands, so the real one may well be a semiconductor."]}, "run_times": {"this_property": ["r²SCAN single point, 2 runs (10 atoms): 16 s (36 k-points) and 56 s (360 k-points) on 4 vCPUs.", "r²SCAN single point with band energies, 2 runs (10 atoms, 162 k-points): 61 s (bands at 152 k-points) and 79 s (bands at 492 k-points) on 16 vCPUs (Intel Xeon).", "r²SCAN single point with band energies (10 atoms, 162 k-points, bands at 20 k-points): 55 s on 4 vCPUs (Intel Xeon).", "r²SCAN+SOC single point with band energies, 5 runs (10 atoms, 200 k-points): from 54 s (bands at 4 k-points) to 3.3 min (bands at 169 k-points) on 16 vCPUs, summing to 11 min.", "r²SCAN+SOC single point with band energies, 3 runs (10 atoms, 200 k-points): from 11 min (bands at 134 k-points) to 17 min (bands at 135 k-points) on 16 vCPUs (Intel Xeon), summing to 44 min.", "BoltzTraP2, band interpolation and Boltzmann transport, 4 runs (10 atoms, 48 bands): from 62 s to 2.8 min (both of those: 830 irreducible k-points) on 4 vCPUs (AMD EPYC), summing to 7.0 min.", "BoltzTraP2, band interpolation and search for valleys (10 atoms, 48 bands, 433 irreducible k-points): 27 s on 4 vCPUs (AMD EPYC).", "Together these used 16 vCPU-hours."]}}